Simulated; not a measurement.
{"formula": "Gd3NbO7", "space_group": "C222_1", "property": "piezoelectric response", "method": {"name": "PBEsol, from the Berry phases and stresses of strained cells, the Born charges and the vibrations at Γ, at 0 K, in its magnetic order", "program": "dft", "known_error": "In our tests of r²SCAN on three crystals like wurtzite, d₃₃ was 2 to 20% from the measured one, and a soft crystal's coefficients, or those whose electrons' and atoms' parts largely cancel, can be much further off; none of those tests was in PBEsol."}, "notes": ["The coefficients are the independent ones of one domain, in Voigt's notation, with x along a and y in the plane of a and b. e is for a held strain, and d for a free crystal.", "The remaining notes are on the crystal's structure and ground state.", "In a wide-gap oxide of Ti, V, Nb, Ta, Mo or W, the gap in r²SCAN is typically 0 to 15% below the measured edge of absorption, by our tests.", "r²SCAN can choose the wrong magnetic order, or give one to a crystal that really has none."], "caution": "The crystal's structure or ground state is in some doubt; see the notes after the results.", "structure": {"cell": {"a": 7.601, "b": 10.618, "c": 7.522}, "sites": [["Gd", "4a", 0.0349, 0, 0], ["Gd", "8c", 0.2324, 0.2685, 0.7593], ["Nb", "4a", 0.5024, 0, 0], ["O", "4b", 0, 0.1288, 0.25], ["O", "4b", 0, 0.5653, 0.25], ["O", "4b", 0, 0.8612, 0.25], ["O", "8c", 0.1762, 0.3729, 0.0439], ["O", "8c", 0.204, 0.3778, 0.4771]], "relaxed_in": "r²SCAN", "starting_structure": "a calculated one from the Materials Project"}, "values": {"largest_longitudinal_e_C_per_m2": 0.25, "largest_longitudinal_d_pC_per_N": 1.8, "largest_shear_d_pC_per_N": 8.6, "size_of_hydrostatic_d_pC_per_N": 0.0, "largest_longitudinal_g_mV_m_per_N": 6.6, "largest_thickness_coupling_k2_percent": 0.1, "largest_shear_thickness_coupling_k2_percent": 0.6, "largest_clamped_film_e31f_C_per_m2": 0.57, "largest_harvesting_figure_GPa": 1.0, "e_C_per_m2": {"e14": -0.15, "e25": 0.07, "e36": -0.57}, "d_pC_per_N": {"d14": -1.5, "d25": 0.9, "d36": -8.6}, "elastic_constants_GPa": {"C11": 168, "C12": 79.3, "C13": 102, "C22": 270, "C23": 113, "C33": 291, "C44": 95.6, "C55": 83.1, "C66": 66.6}}, "ground_state": {"method": "r²SCAN", "program": "dft", "energy_above_hull_meV_per_atom": 0, "magnetic_order": "antiferromagnetic", "kind_of_order_is_decided_in_this_method": false}, "notes_on_the_results": {"notes": ["Perturbation theory here doesn't take r²SCAN with spin, so the crystal was relaxed again in PBEsol. These results are for that crystal, and the structure that is given is the one from which it began. The new cell is 2.0% smaller, and its gap on the k-mesh is 2.73 eV. Part of any difference from a crystal whose values are in another functional is then the functional's.", "The longitudinal e is largest in size along (x, y, z) = (0.58, 0.58, 0.58), at −0.25 C/m². Of that, +0.07 comes from the electrons with the atoms held, and −0.32 from the atoms' shifts, to which the vibration at 85 cm⁻¹ (62% Nb, 23% Gd and 15% O, by kinetic energy) gives −0.18.", "A plate's most nearly longitudinal thickness vibration has a coupling k² of up to 0.1%, with the plate's normal along (x, y, z) = (0.65, 0.57, 0.51). Along it, the static permittivity with the cell held is 29.8, and the stiffness against stretching is 244 GPa. A shear thickness vibration's k² is up to 0.6%, with the normal along (x, y, z) = (0.76, 0.00, 0.65).", "In a film that its substrate holds in the plane, the transverse coefficient e₃₁,f, which is the charge on its faces for a stretch in the plane, is up to 0.57 C/m² in size, with the film's normal along c. The harvesting figure e₃₁,f²/ε is up to 1.0 GPa, with the normal along c, where the film's relative permittivity is 36.5.", "In size, the largest longitudinal d is 1.8 pC/N, along (x, y, z) = (0.58, 0.58, 0.58). The largest voltage coefficient g of a plate with electrodes on its faces, which is d over the free crystal's permittivity, both along its normal, is 6.6 mV m/N, along (x, y, z) = (0.60, 0.60, 0.54). The largest shear coefficient of any cut is 8.6 pC/N in size, with the field along c, and the shear in the plane normal to the field. The crystal isn't polar, so an equal pressure on all sides gives no polarisation.", "The remaining notes are on the crystal's structure and ground state.", "The magnetic order is undecided, since the lowest states are too close to rank with confidence.", "The gap depends on the order: in r²SCAN and on the same k-points, another state, with a net moment of 7.0 μB per formula unit, has a gap that is 0.16 eV narrower."]}, "run_times": {"this_property": ["PBEsol single point (22 atoms, 36 k-points, spin-polarised): 40 s on 4 vCPUs (AMD EPYC).", "PBEsol single point (22 atoms, 128 k-points, spin-polarised): 31 s on 16 vCPUs (AMD EPYC).", "PBEsol relaxation (22 atoms, 36 k-points, spin-polarised, 7 steps): 58 s on 16 vCPUs (AMD EPYC).", "PBEsol single point with band energies, 2 runs (22 atoms, 128 k-points, spin-polarised): 63 s (bands at 10 k-points) and 2.0 min (bands at 74 k-points) on 16 vCPUs.", "PBEsol DFPT Γ-point phonons, permittivity and Born charges with their ground state (22 atoms, 60 k-points, 160-point k-mesh for the field's response in a reduced basis, spin-polarised): 24 min on 16 vCPUs (AMD EPYC).", "PBEsol single point with Berry-phase polarisation, 3 runs (22 atoms, 4×4×4 k-mesh, spin-polarised): 2.8 to 2.9 min each on 4 vCPUs (AMD EPYC), summing to 8.5 min.", "PBEsol single point with Berry-phase polarisation, 4 runs (22 atoms, 4×4×4 k-mesh, spin-polarised): 88 to 98 s each on 16 vCPUs (AMD EPYC), summing to 6.2 min.", "Together these used 9.8 vCPU-hours."]}}